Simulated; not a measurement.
{"formula": "Ni3CoS4", "space_group": "P-43m", "property": "plasma frequency and Fermi velocity", "method": {"name": "r²SCAN", "program": "The DFT code and BoltzTraP2 26.3.1", "known_error": "In our tests on 28 metals, its plasma frequencies missed the measured ones by 13% in the median and were mostly too high, most of all in the magnets Fe and FeSn, at 1.7 and 2.6 times the measured."}, "notes": ["BoltzTraP2 interpolated the bands from 168 irreducible k-points. The sums over the Fermi surface are at 300 K, without spin–orbit coupling. The plasma frequency is Drude's, unscreened. All electrons are taken to have one mean free path λ, which isn't calculated. Correlations that make electrons heavier are left out.", "These are the figures of the magnetic order that is given, and can change much with that order.", "The remaining notes are on the crystal's structure and ground state.", "Without a U, r²SCAN can turn an insulating sulfide or selenide with moments into a metal, as r²SCAN did GaV₄S₈ in our tests, though most such metals had no gap in HSE06 either.", "r²SCAN can give a metal moments that are too large, or that the real one lacks, and can choose the wrong order."], "structure": {"cell": {"a": 5.086}, "sites": [["Ni", "3c", 0, 0.5, 0.5], ["Co", "1b", 0.5, 0.5, 0.5], ["S", "4e", 0.2523, 0.2523, 0.2523]], "relaxed_in": "r²SCAN", "starting_structure": "a calculated one from the Alexandria database"}, "values": {"plasma_frequency_eV": 2.9, "rms_fermi_velocity_1e5_m_per_s": 2.89, "resistivity_times_mean_free_path_1e-16_ohm_m2": 18.3, "spin_polarisation_of_current_percent": 44}, "ground_state": {"method": "r²SCAN", "program": "dft", "energy_above_hull_meV_per_atom": 80, "magnetic_order": "ferromagnetic"}, "notes_on_the_results": {"notes": ["The mean plasma frequency is 2.46 eV for the majority spin and 1.54 eV for the minority spin, which add in squares. In these sums the two spins have 0.50 and 0.13 states per eV and atom, with root-mean-square velocities of 2.76 and 3.32 × 10⁵ m/s. With one relaxation time, the current's spin polarisation is 44%, in favour of the majority spin."]}, "run_times": {"this_property": ["r²SCAN single point with band energies (8 atoms, 1,024 k-points, bands at 35 k-points, spin-polarised): 27 s on 4 vCPUs (AMD EPYC).", "r²SCAN single point with band energies, 4 runs (8 atoms, 1,024 k-points, spin-polarised): from 12 s (bands at 70 k-points) to 34 s (bands at 320 k-points) on 16 vCPUs (AMD EPYC), summing to 94 s.", "BoltzTraP2, band interpolation and Boltzmann transport, 3 runs (8 atoms, 12 bands): from 5 s (70 irreducible k-points) to 6 s (35 irreducible k-points) on 4 vCPUs (Intel Xeon), summing to 16 s.", "Together these used 28 vCPU-minutes."]}}